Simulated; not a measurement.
{"fragment": "cyclo[CH(SiCl2)CHCHCHCH]", "formula": "SiC5H5Cl2", "face": "Mo₅Si₃(110)", "about": "Part of a network of reactions for the thermal atomic layer deposition of Mo5Si3 on itself. The slab was cut from the crystal at rev-vdW-DF2's lattice (a = 9.661, c = 4.905 Å), and is 6.8 Å thick, with its lowest 39% of atoms held and Si outermost. In rev-vdW-DF2 it had the lowest surface energy of 18 endings of 3 low-index faces that aren't polar, each in its smallest cell, at chemical potentials midway between those of the film's equilibria with its two neighbouring solids. In rev-vdW-DF2's tests of this slab with Cl, CO and an adatom, a finer k-mesh than the energies' moved an energy of adsorption by up to 0.01 eV (0.7%), a wider cell (where the site was the same) by 0.010 eV (0.5%), and more held layers by 0.11 eV (5.8%), where the percentages are of those energies' mean size.", "method": "Plane-wave PAW DFT. rev-vdW-DF2 made the structures and vibrations, from starts that learned potentials proposed, and r²SCAN+rVV10, optB88-vdW and RPBE are single points on those structures. optB88-vdW is close kin to rev-vdW-DF2, so their agreement shows little, and RPBE has no dispersion, so it binds large fragments too weakly. A star marks what is adsorbed. Each fragment is alone in its cell on a clean face, where a film that grows is crowded and rough. Energies are electronic, with no zero-point energy unless they say so. The slab is Mo30Si24, with its lowest 21 atoms held, in a cell of 1.01 nm² by 25 Å, with a dipole correction. Its k-mesh is 2×2 shifted for structures and 3×3 for energies, which are extrapolated from a Gaussian smearing of 0.2 eV. Each energy had a search for lower electronic states. rev-vdW-DF2's also tested for a magnet, and the other methods have spin only where it found one. Free molecules and solids were relaxed in rev-vdW-DF2 too, in cells and meshes of their own, and each method has one cutoff for them and the slab. Atoms count as bonded within 1.22 times the sum of their covalent radii plus 0.1 Å, and hollows of different stacking aren't told apart. Wavenumbers are with the slab held still, so by the reduced mass the stretch of a bond to one of its atoms is too low, by up to about half where that atom is much the lighter.", "search": "The learned potential PET-MAD relaxed 112 starts, which were made by docking it at random sites. It then tried 96 changes to the lowest. Another learned potential relaxed 144 more starts. DFT relaxed 4 of the proposed structures.", "known_errors": ["Against 9 binding energies of H, O and small molecules on Ru, Rh and Ir, derived from measurements, the mean absolute error was 0.33 eV (29% of the mean size) in rev-vdW-DF2, 0.49 (43%) in r²SCAN+rVV10, 0.33 (29%) in optB88-vdW and 0.29 (25%) in RPBE. In rev-vdW-DF2, all of them were too strong. RPBE's error is mostly that of NH₃ and two alkanes, which it binds too weakly or not at all. In rev-vdW-DF2, 7 differences between them of over 0.2 eV (0.61 on average) were 25% off, and 100% had the right sign. So rev-vdW-DF2 missed our pass mark (0.2 eV and 25%, with differences under 50% off and 85% right in sign). Trends between faces are barely tested. No measured case had a halogen, a precursor or a large ligand, or was on Mo or a compound.", "A random 75 early fragments were searched again, about three times as hard and from another seed. In rev-vdW-DF2 that found a state over 0.1 eV lower (3% of a mean formation energy) in 6 of them, by at most 0.8 eV. The larger ones among them had had about 50 to 65 starts on PET-MAD, where later ones have 112."], "first_starts_that_became_something_else_on_PET-MAD": {"cyclo[CH(SiCl)CHCHCHCH]* + Cl*": 10, "[Cl][Si]1([Cl])[CH]2[CH][CH][CH][CH]21*": 3, "cyclo[CCHCH(SiCl2)CHCH]* + H*": 2, "(Cp)* + SiCl* + Cl*": 1, "others": 4}, "formation_energy_eV": {"reaction": "2 HCl(g) + SiH4(g) + 5 CH4(g) → cyclo[CH(SiCl2)CHCHCHCH]* + 10.5 H2(g)", "rev-vdW-DF2": 2.09, "r²SCAN+rVV10": 2.73, "optB88-vdW": 2.04, "RPBE": 4.62, "range": "2.58 eV, 90% of their mean size (0.69 eV without RPBE)", "signs": "agree"}, "in_rev-vdW-DF2": {"bonded": "Si to 1 Mo; Cl to 1 Mo; C to 1 Si (×2)", "bonds_to_the_slab_Å": {"Si2–Mo(s)": [2.48], "Cl3–Mo(s)": [2.68], "C10–Si(s)": [1.95], "C12–Si(s)": [1.94]}, "own_bonds_Å": {"Cl1–Si2": 2.12, "Si2–Cl3": 2.2, "Si2–C4": 1.93, "C4–C6": 1.5, "C6–C8": 1.34, "C8–C10": 1.49, "C4–C12": 1.56, "C10–C12": 1.57}, "bader_charge_e": -1.43, "bader_charges_e": {"Cl1": -0.76, "Si2": 1.71, "Cl3": -0.71, "C4": -0.6, "C6": -0.04, "C8": -0.04, "C10": -0.57, "C12": -0.59}, "work_function_eV": {"clean": 4.92, "with_it": 4.66}, "d_band_centre_of_the_bonded_atoms_when_clean_eV": -0.32, "largest_move_of_a_slab_atom_Å": 0.18, "poses_and_their_eV_above_it_on_the_structures_mesh": [["Si to 1 Mo; Cl to 1 Mo; C to 1 Si (×2)", 0.0], ["Si to 1 Mo; C to 1 Si (×2)", 0.09], ["Si to 1 Mo; Cl to 1 Mo; C to 1 Si (×2)", 0.39]], "structure_Å": "Cl1 0.00 0.00 2.57; Si2 1.23 -1.36 1.50; Cl3 0.00 -3.16 1.81; C4 2.80 -1.58 2.60; H5 2.55 -1.09 3.56; C6 3.19 -3.02 2.81; H7 2.50 -3.76 3.21; C8 4.46 -3.26 2.47; H9 4.95 -4.24 2.55; C10 5.17 -2.06 1.94; H11 6.07 -1.79 2.51; C12 4.06 -0.95 1.94; H13 4.40 -0.04 2.47; Mo(s) 1.53 -1.22 -0.96; Mo(s) -0.29 -3.29 -0.84; Si(s) 5.69 -2.29 0.07; Si(s) 3.86 -0.54 0.06"}, "run_times": ["a search for a fragment's poses with the learned potential PET-MAD (67 atoms): 590 s on 16 vCPUs (AMD EPYC).", "relaxations with a learned potential, and not DFT (67 atoms): 26 s on one shared H100.", "rev-vdW-DF2 relaxation of a slab, 5 runs (54 to 67 atoms): 20 to 202 s each on 16 vCPUs (AMD EPYC, Intel Xeon).", "rev-vdW-DF2 single point on a slab, with a search for lower electronic states, 4 runs (54 to 67 atoms): 17 to 376 s each on 16 vCPUs (AMD EPYC, Intel Xeon).", "r²SCAN+rVV10 single point on a slab, with a search for lower electronic states, 2 runs (54 to 67 atoms): 51 to 92 s each on 16 vCPUs (AMD EPYC).", "optB88-vdW single point on a slab, with a search for lower electronic states, 2 runs (54 to 67 atoms): 31 to 41 s each on 16 vCPUs (AMD EPYC, Intel Xeon).", "RPBE single point on a slab, with a search for lower electronic states, 2 runs (54 to 67 atoms): 25 to 41 s each on 16 vCPUs (AMD EPYC, Intel Xeon).", "rev-vdW-DF2 force constants of an adsorbate by finite differences in the DFT code, 3 runs (67 atoms): 261 to 503 s each on 16 vCPUs (AMD EPYC, Intel Xeon)."]}